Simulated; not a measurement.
{"formula": "LaScO3", "space_group": "Pnma", "property": "barrier to an ion's migration", "of": {"ion": "O", "charge": -2, "mechanism": "vacancy", "path": "the easiest"}, "method": {"name": "HSE06 in a supercell, on paths from nudged elastic bands in the learned potential PET-MAD", "program": "The DFT code, with UPET 0.3.1 and ASE 3.30 for the paths", "known_error": "In our tests on 21 barriers of charged defects in insulators, nearly all of them vacancies, HSE06 missed the measured one by 0.16 eV on average and was too low in 17, where r²SCAN missed by 0.13 eV."}, "notes": ["The barrier is the least energy, above the lowest form of one isolated vacancy, at which the hops that were found join into an endless path. The energy to make the vacancy, its binding to other defects, and zero-point motion are left out.", "The supercell has 80 atoms and repeats every 11.4 Å, with the crystal's lattice held. The vacancy is made by removing O²⁻, against a uniform background charge, so no polaron goes with it. The lattice is r²SCAN's, and HSE06's own could give another barrier. The potential has no notion of charge, so its own energies may be those of another charge.", "The potential's own values and the size corrections come from structures that the learned potential PET-MAD relaxed and DFT didn't. The potential was trained on r²SCAN, and has no notion of charge.", "Each energy has its own size correction, for the strain between the defect and its periodic copies, which the potential finds in a cell of 320 atoms. By a sum over point charges, the charge's interaction with its copies makes the barrier too high by about 0.5 eV divided by the static permittivity, which wasn't calculated.", "HSE06 samples the supercell's whole zone with one special k-point.", "The limiting hop is that of DFT's path, and needn't be the one that sets the potential's own barrier.", "An element's sites are numbered in the order in which the structure lists them.", "Fixed settings of the search for hops, unless a run says otherwise: BFGS relaxes the defect's forms to 0.015 eV/Å or for 150 steps, whichever comes first. A band starts with 5 to 9 images between its ends, and has springs of 1 eV/Å² and the improved tangent. FIRE moves it to 0.3 eV/Å or for 25 steps, and then, with its top image climbing and looser limits for the others, to 0.04 eV/Å or for 80 steps. A band that passes a resting place is split there. A top image that hasn't settled is then moved on its own, by BFGS. A hop is given up if its ends relax to other places, if over 0.12 eV/Å is left on its top image, or if an atom jumps over 2.2 Å between images. In a larger cell BFGS relaxes each form and saddle to 0.01 eV/Å or for 110 steps, with a saddle kept from moving along its band. Any band still running 120 minutes into the search is stopped, and so is any relaxation at 180 minutes.", "Fixed settings of DFT's correction of a hop: it takes up to 10 quasi-Newton steps, which start from the potential's force constants and move no atom over 0.2 Å. They end once the next is predicted to change the energy by under 0.02 eV, or 0.06 after the last that is allowed, and that change is added. A saddle whose first forces reach 0.15 eV/Å (rms) is also tested by a step off it, if any step is left. HSE06 takes its own such steps after the semilocal functional's, from that one's geometry and force constants wherever it has settled the cell.", "The remaining notes are on the crystal's structure and ground state.", "The gap in r²SCAN is typically 20 to 30% too narrow, by our tests."], "caution": "Some of these results are doubtful; see the notes after them.", "values": {"barrier_eV": 0.52, "path_crosses_the_crystal": "in the bc plane", "hops_calculated_in_DFT": [{"between": "O1 and O2", "length_Å": 2.93, "direction": "along ⟨112⟩", "saddle_above_the_lowest_form_eV": 0.48}, {"between": "O1 and O2", "length_Å": 2.95, "saddle_above_the_lowest_form_eV": 0.52}, {"between": "O2 and O2", "length_Å": 2.94, "direction": "in the ac plane", "saddle_above_the_lowest_form_eV": 0.54}, {"between": "O2 and O2", "length_Å": 3.01, "saddle_above_the_lowest_form_eV": 0.6}], "energy_above_the_lowest_form_eV": {"O1": 0.0, "O2": 0.02}, "neighbours_of_the_moving_ion": {"at_the_limiting_saddle": "1 Sc at 1.99 Å and 2 La at 2.35 Å", "nearest_other_atom_there": "O at 2.80 Å", "nearest_Sc_there_had_they_not_moved": "1.83 Å", "nearest_Sc_when_it_is_on_its_lattice_site": "2 at 2.10 Å"}, "size_correction_in_the_barrier_eV": -0.03, "by_the_learned_potential_alone": {"barrier_eV": 0.67, "energies_along_the_limiting_hop_without_size_correction_eV": [0.07, 0.17, 0.36, 0.56, 0.68, 0.29, 0.05], "limiting_hop_bows_by_Å": 0.4}}, "structure": {"cell": {"a": 5.796, "b": 8.097, "c": 5.678}, "sites": [["La", "4c", 0.0438, 0.25, 0.4891], ["Sc", "4a", 0, 0, 0], ["O", "4c", 0.4679, 0.25, 0.598], ["O", "8d", 0.2042, 0.5522, 0.7043]], "relaxed_in": "r²SCAN", "starting_structure": "a measured one from the Crystallography Open Database"}, "ground_state": {"method": "r²SCAN", "program": "dft", "energy_above_hull_meV_per_atom": 0, "magnetic_order": "none"}, "notes_on_the_results": {"notes": ["As the potential relaxes it, without DFT, the vacancy is lowest at O1. It is 0.03 eV higher at O2.", "For comparison, r²SCAN by the DFT code puts the limiting saddle 0.54 eV above the same form of the vacancy, with the same correction for the cell's size, where HSE06 has 0.52.", "On the vacancy as r²SCAN had relaxed it, HSE06 found forces of 0.07 eV/Å (rms), and took 1 step, which moved atoms by up to 0.05 Å. On the saddle as r²SCAN had relaxed it, HSE06 found forces of 0.06 eV/Å (rms), and took 1 step, which moved atoms by up to 0.07 Å.", "HSE06's barrier was sought only for the easiest path. In the semilocal functional, the easiest path takes 0.54 eV, and joining hops into one network in all three directions takes 0.57 eV, by a calculation that rests partly on structures which only the potential relaxed.", "In the supercell the potential has 0.72 eV for the saddle that limits its own easiest path, and on the same structures, with no atom moved, a second potential, PET-OMat, has 0.75 eV.", "The search follows a limited number of forms and hops, and can miss a lower path. Of 13 candidate hops, 8 were followed to a saddle."]}, "run_times": {"this_property": ["HSE06 single point, 13 runs: from 16 s (20 atoms, 18 k-points) to 61 s (79 atoms, 1 k-point, charged cell) on 16 vCPUs, summing to 9.4 min.", "r²SCAN single point, 15 runs: from 7 s (20 atoms, 18 k-points) to 31 s (79 atoms, 1 k-point, charged cell) on 4 vCPUs (AMD EPYC), summing to 5.7 min.", "The learned potential PET-MAD, relaxations and nudged elastic bands for a vacancy's hops (79 atoms, at least 8 paths, minima and saddles relaxed again with 319 atoms): 39 min on 16 vCPUs (AMD EPYC).", "The learned potential PET-MAD, finite-difference Hessian to precondition DFT's steps, 6 runs (79 atoms): 55 to 63 s each on 4 vCPUs (AMD EPYC), summing to 6.0 min.", "Together these used 14 vCPU-hours."]}}